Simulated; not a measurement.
{"material": "monolayer α-In₂Se₃ (tetrahedral In down) on PdBi₂", "family": "contacts to monolayer semiconductors", "design": {"channel": "tetra-down-In2Se3", "contact": "PdBi2", "face": null}, "system": "monolayer α-In₂Se₃ (tetrahedral In down) on PdBi₂", "channel": "α-In₂Se₃ (tetrahedral In down)", "contact": "PdBi₂", "contact_structure": "β", "contact_face": "(001)", "method": "One unstrained sheet on a slab of the contact, relaxed in r²SCAN+rVV10 by our DFT code, with 0.1 eV of Gaussian smearing, from a structure that the learned potential PET-MAD had chosen and relaxed. The free sheet's HSE06 band edges, with spin–orbit shifts from r²SCAN in VASP, are placed by the electrostatic potential at the sheet's innermost atoms. The values are the cells' weighted mean.", "check_against_measurements": {"summary": "Against published spectra of 18 monolayers on clean conductors (such as those of Bruix et al.), hole barriers were 0.20 eV off (root mean square, and 0.64 at worst), and the change from one channel to another 0.13 eV off, while three monolayer transistors' electron barriers (Xing et al. and Liu et al.) were 0.16 to 0.63 eV under the calculated ones. The change from one contact to another is much less sure: in those spectra it was 0.23 eV off, no better than predicting no change (0.20), and in devices, mostly of thicker flakes that were calculated as one sheet, it was 0.34 eV off against 0.42, a gain that rests on one laboratory's series, with only 5 of 14 large calculated changes measured at half their size or more. One more measured contact gave no result, as its relaxation didn't settle. A later comparison, with one spectrum each of MoSSe, WSSe, PtTe₂, phosphorene, arsenene and PbI₂ (such as that of Sakano et al.), was worse: their hole barriers were 0.38 eV off (0.73 for phosphorene), and a change of channel 0.41 eV, against 0.73 for predicting none. Beyond those, only the dichalcogenides of Mo and W, PtSe₂, InSe and GaSe were compared. The other properties, the metallic compounds and most of the other contacts weren't.", "properties": {"electron barrier": {"bar": "missed, with an error of 0.23 eV in a change of contact in spectra, against 0.20 for predicting no change, though it met the bar in devices and, over all the spectra, for a change of channel", "least_change_taken_as_resolved": "0.45 eV"}, "hole barrier": {"bar": "missed, with an error of 0.23 eV in a change of contact in spectra, against 0.20 for predicting no change, though it met the bar in devices and, over all the spectra, for a change of channel", "least_change_taken_as_resolved": "0.45 eV"}}, "failed": {"a barrier's change between two contacts, against spectra": "an error in a change of 0.23 eV, against a bar of 0.40 and 0.20 for predicting no change, though it beat that against devices"}}, "limits": "This is an ideal, clean and static contact to an undoped sheet, unlike a metal that is evaporated straight onto one. The free sheet's edges are moved rigidly, which leaves out the contact's screening of the gap and the mixing of their states. Barriers read from transistors can be far lower. Only pure Fe, Co and Ni have spin, and no charge density wave is looked for, though a contact's free top layer can relax into one. The sheet can shift one thin slab's work function by up to about 0.3 eV.", "notes": ["its edges are moved with the potential at its middle, so once carriers enter a band that lies on one side, the barriers can be off by about 0.3 eV"], "definitions": "The electron barrier is the sheet's conduction edge less the Fermi level, and the hole barrier the Fermi level less its valence edge. The spacing is between the two facing planes of atoms. The work of separation parts the two without letting either relax.", "free_sheet": {"structure": "α", "lattice_A": [4.028, 4.028], "ionisation_energy_eV": 5.498, "electron_affinity_eV": 3.96}, "values": {"electron_barrier_eV": 0.158, "hole_barrier_eV": 1.379, "work_function_of_slab_underside_eV": 3.826, "vacuum_level_change_on_adding_sheet_eV": 1.668, "rigid_work_of_separation_J_per_m2": 0.321, "spacing_between_outer_planes_A": 3.369}, "cells": [{"contact_thickness": "2 layers", "contact_strains": [0.0363, -0.0427], "area_A2": 112.4, "weight": 1, "values": {"electron_barrier_eV": 0.158, "hole_barrier_eV": 1.379, "work_function_of_slab_underside_eV": 3.826, "vacuum_level_change_on_adding_sheet_eV": 1.668, "rigid_work_of_separation_J_per_m2": 0.321, "spacing_between_outer_planes_A": 3.369}, "largest_force_eV_per_A": 0.032, "structure_from_learned_potential": {"cell_A": [[0.0, 6.976, 0.0], [-16.111, 0.0, 0.0], [0.0, 0.0, 34.274]], "symbols": ["Se", "In", "Se", "In", "Se", "Se", "In", "Se", "In", "Se", "Se", "In", "Se", "In", "Se", "Se", "In", "Se", "In", "Se", "Se", "In", "Se", "In", "Se", "Se", "In", "Se", "In", "Se", "Se", "In", "Se", "In", "Se", "Se", "In", "Se", "In", "Se", "Bi", "Bi", "Bi", "Bi", "Bi", "Bi", "Bi", "Bi", "Bi", "Bi", "Pd", "Pd", "Pd", "Pd", "Pd", "Pd", "Pd", "Pd", "Pd", "Pd", "Bi", "Bi", "Bi", "Bi", "Bi", "Bi", "Bi", "Bi", "Bi", "Bi", "Bi", "Bi", "Bi", "Bi", "Bi", "Bi", "Bi", "Bi", "Bi", "Bi", "Pd", "Pd", "Pd", "Pd", "Pd", "Pd", "Pd", "Pd", "Pd", "Pd", "Bi", "Bi", "Bi", "Bi", "Bi", "Bi", "Bi", "Bi", "Bi", "Bi"], "positions_A": [[-26.8, 5.333, 20.505], [-26.794, 7.654, 21.775], [-26.781, 7.689, 24.273], [-24.768, 6.525, 25.981], [-26.782, 5.363, 27.274], [-28.803, 8.824, 20.52], [-28.815, 11.151, 21.777], [-28.796, 11.178, 24.276], [-26.783, 10.014, 25.982], [-28.797, 8.849, 27.273], [-22.776, 5.336, 20.52], [-22.77, 7.663, 21.777], [-22.755, 7.69, 24.275], [-20.741, 6.526, 25.976], [-22.753, 5.361, 27.273], [-24.778, 8.821, 20.505], [-24.791, 11.143, 21.775], [-24.77, 11.177, 24.274], [-22.754, 10.013, 25.977], [-24.768, 8.85, 27.274], [-18.738, 5.336, 20.509], [-18.745, 7.661, 21.772], [-18.727, 7.69, 24.27], [-16.714, 6.525, 25.976], [-18.728, 5.361, 27.27], [-20.756, 8.819, 20.497], [-20.758, 11.141, 21.768], [-20.741, 11.178, 24.266], [-18.726, 10.013, 25.975], [-20.739, 8.851, 27.27], [-14.711, 5.332, 20.497], [-14.714, 7.653, 21.769], [-14.699, 7.69, 24.267], [-12.685, 6.525, 25.977], [-14.699, 5.363, 27.27], [-16.729, 8.824, 20.51], [-16.728, 11.149, 21.773], [-16.713, 11.178, 24.27], [-14.698, 10.014, 25.977], [-16.711, 8.85, 27.27], [-12.9, 3.483, 17.149], [-9.698, 3.477, 17.209], [-6.454, 3.463, 17.266], [-3.205, 3.467, 17.24], [0.014, 3.482, 17.168], [-12.888, -0.026, 17.266], [-9.644, -0.012, 17.21], [-6.442, -0.006, 17.15], [-3.244, -0.005, 17.166], [-0.026, -0.02, 17.238], [-14.505, 1.623, 15.481], [-11.297, 1.653, 15.499], [-8.068, 1.797, 15.499], [-4.841, 1.829, 15.489], [-1.608, 1.734, 15.492], [-14.509, 5.316, 15.489], [-11.282, 5.289, 15.498], [-8.051, 5.146, 15.499], [-4.843, 5.109, 15.481], [-1.629, 5.213, 15.493], [-12.901, 3.476, 13.778], [-9.697, 3.476, 13.731], [-6.46, 3.471, 13.673], [-3.211, 3.472, 13.689], [0.01, 3.476, 13.751], [-12.889, -0.017, 13.672], [-9.651, -0.013, 13.729], [-6.447, -0.012, 13.777], [-3.245, -0.011, 13.754], [-0.027, -0.016, 13.692], [-11.278, 5.232, 10.492], [-8.056, 5.232, 10.492], [-4.833, 5.232, 10.492], [-1.611, 5.232, 10.492], [-14.5, 5.232, 10.492], [-11.278, 1.744, 10.492], [-8.056, 1.744, 10.492], [-4.833, 1.744, 10.492], [-1.611, 1.744, 10.492], [-14.5, 1.744, 10.492], [-12.889, 3.488, 8.734], [-9.667, 3.488, 8.734], [-6.444, 3.488, 8.734], [-3.222, 3.488, 8.734], [0.0, 3.488, 8.734], [-12.889, 0.0, 8.734], [-9.667, 0.0, 8.734], [-6.444, 0.0, 8.734], [-3.222, 0.0, 8.734], [0.0, 0.0, 8.734], [-11.278, 5.232, 7.0], [-8.056, 5.232, 7.0], [-4.833, 5.232, 7.0], [-1.611, 5.232, 7.0], [-14.5, 5.232, 7.0], [-11.278, 1.744, 7.0], [-8.056, 1.744, 7.0], [-4.833, 1.744, 7.0], [-1.611, 1.744, 7.0], [-14.5, 1.744, 7.0]]}, "structure_after_dft": {"cell_A": [[0.0, 6.976, 0.0], [-16.111, 0.0, 0.0], [0.0, 0.0, 34.274]], "symbols": ["Se", "In", "Se", "In", "Se", "Se", "In", "Se", "In", "Se", "Se", "In", "Se", "In", "Se", "Se", "In", "Se", "In", "Se", "Se", "In", "Se", "In", "Se", "Se", "In", "Se", "In", "Se", "Se", "In", "Se", "In", "Se", "Se", "In", "Se", "In", "Se", "Bi", "Bi", "Bi", "Bi", "Bi", "Bi", "Bi", "Bi", "Bi", "Bi", "Pd", "Pd", "Pd", "Pd", "Pd", "Pd", "Pd", "Pd", "Pd", "Pd", "Bi", "Bi", "Bi", "Bi", "Bi", "Bi", "Bi", "Bi", "Bi", "Bi", "Bi", "Bi", "Bi", "Bi", "Bi", "Bi", "Bi", "Bi", "Bi", "Bi", "Pd", "Pd", "Pd", "Pd", "Pd", "Pd", "Pd", "Pd", "Pd", "Pd", "Bi", "Bi", "Bi", "Bi", "Bi", "Bi", "Bi", "Bi", "Bi", "Bi"], "positions_A": [[-26.797, 5.316, 20.509], [-26.788, 7.638, 21.768], [-26.785, 7.677, 24.278], [-24.772, 6.523, 25.965], [-26.786, 5.359, 27.277], [-28.806, 8.806, 20.523], [-28.81, 11.134, 21.77], [-28.8, 11.166, 24.281], [-26.784, 10.011, 25.965], [-28.8, 8.846, 27.272], [-22.767, 5.318, 20.524], [-22.765, 7.648, 21.769], [-22.759, 7.678, 24.28], [-20.742, 6.524, 25.963], [-22.756, 5.359, 27.273], [-24.778, 8.806, 20.51], [-24.785, 11.128, 21.769], [-24.774, 11.165, 24.28], [-22.757, 10.01, 25.962], [-24.77, 8.847, 27.277], [-18.735, 5.316, 20.515], [-18.745, 7.642, 21.766], [-18.732, 7.678, 24.277], [-16.713, 6.523, 25.959], [-18.727, 5.359, 27.272], [-20.754, 8.804, 20.502], [-20.75, 11.122, 21.765], [-20.745, 11.164, 24.276], [-18.73, 10.011, 25.96], [-20.742, 8.848, 27.276], [-14.708, 5.314, 20.501], [-14.714, 7.634, 21.763], [-14.703, 7.676, 24.274], [-12.688, 6.521, 25.961], [-14.702, 5.36, 27.275], [-16.729, 8.804, 20.514], [-16.718, 11.13, 21.766], [-16.716, 11.166, 24.277], [-14.702, 10.013, 25.961], [-16.715, 8.847, 27.271], [-12.889, 3.523, 17.14], [-9.666, 3.5, 17.136], [-6.445, 3.478, 17.155], [-3.217, 3.488, 17.151], [0.006, 3.514, 17.135], [-12.882, -0.012, 17.157], [-9.661, 0.012, 17.139], [-6.438, 0.033, 17.137], [-3.224, 0.027, 17.134], [-0.001, -0.0, 17.151], [-14.489, 1.726, 15.401], [-11.288, 1.75, 15.388], [-8.063, 1.758, 15.375], [-4.827, 1.784, 15.378], [-1.596, 1.757, 15.381], [-14.504, 5.271, 15.38], [-11.265, 5.249, 15.376], [-8.043, 5.24, 15.384], [-4.837, 5.214, 15.396], [-1.624, 5.245, 15.381], [-12.891, 3.497, 13.635], [-9.669, 3.5, 13.624], [-6.445, 3.5, 13.617], [-3.217, 3.504, 13.619], [0.008, 3.5, 13.633], [-12.885, 0.012, 13.619], [-9.662, 0.014, 13.624], [-6.438, 0.008, 13.632], [-3.226, 0.012, 13.631], [-0.002, 0.016, 13.622], [-11.278, 5.232, 10.608], [-8.056, 5.232, 10.608], [-4.833, 5.232, 10.608], [-1.611, 5.232, 10.608], [-14.5, 5.232, 10.608], [-11.278, 1.744, 10.608], [-8.056, 1.744, 10.608], [-4.833, 1.744, 10.608], [-1.611, 1.744, 10.608], [-14.5, 1.744, 10.608], [-12.889, 3.488, 8.854], [-9.667, 3.488, 8.854], [-6.444, 3.488, 8.854], [-3.222, 3.488, 8.854], [0.0, 3.488, 8.854], [-12.889, 0.0, 8.854], [-9.667, 0.0, 8.854], [-6.444, 0.0, 8.854], [-3.222, 0.0, 8.854], [0.0, 0.0, 8.854], [-11.278, 5.232, 7.087], [-8.056, 5.232, 7.087], [-4.833, 5.232, 7.087], [-1.611, 5.232, 7.087], [-14.5, 5.232, 7.087], [-11.278, 1.744, 7.087], [-8.056, 1.744, 7.087], [-4.833, 1.744, 7.087], [-1.611, 1.744, 7.087], [-14.5, 1.744, 7.087]]}}], "notes_on_the_results": {"notes": ["the sheet is polar, so its ionisation energy and affinity are those of the side that faces the contact; on the free sheet's far side the vacuum level differs from that side's by +1.36 eV, in r²SCAN", "in the slab's own method the sheet's conduction edge lies at −0.01 eV from the Fermi level, so with 0.1 eV of smearing electrons enter that band and hold the Fermi level there; the electron barrier uses HSE06's edge with its spin–orbit shift, which lies at +0.17 eV from that one"]}, "run_times": ["starting structure from the learned potential PET-MAD (100 atoms): 40 s on 16 vCPUs (Intel Xeon).", "r²SCAN+rVV10 relaxation in our DFT code (100 atoms): 558 s on 60 vCPUs (AMD EPYC).", "r²SCAN+rVV10 single point in our DFT code (100 atoms): 207 s on 60 vCPUs (Intel Xeon).", "r²SCAN+rVV10 single points on the whole and its two parts in our DFT code (100 atoms): 248 s on 60 vCPUs (AMD EPYC)."]}